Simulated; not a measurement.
{"formula": "MgAg2Zn", "space_group": "P4/mmm", "property": "Bader charges", "method": {"name": "r²SCAN, with Bader's analysis of the density", "program": "our DFT code", "known_error": "In our tests on over 100 crystals, our DFT code's and VASP's mean charges of an element differed by 0.01 e in the median, and by about 0.3 e at most, in perchlorates, where our DFT code's match a calculation with all the electrons."}, "notes": ["A Bader charge is not an oxidation state: in a salt it's usually smaller, and in an alloy it also counts how the atoms share the space.", "Our own script averages the atoms' charges, and gives any maximum of the density on a bond between two like atoms of a non-metal or metalloid to those atoms.", "Electrons between the atoms, as in an electride, count as an atom's unless the density has a maximum there."], "caution": "The crystal's structure or ground state is in some doubt; see the notes after the results.", "structure": {"cell": {"a": 4.314, "c": 3.579}, "sites": [["Mg", "1a", 0, 0, 0], ["Ag", "2e", 0, 0.5, 0.5], ["Zn", "1c", 0.5, 0.5, 0]], "relaxed_in": "r²SCAN", "starting_structure": "a calculated one from the Open Quantum Materials Database"}, "values": {"mean_charges_e": {"Mg": 1.58, "Ag": -0.8, "Zn": 0.03}, "mean_basin_volumes_Å3": {"Mg": 5.9, "Ag": 22.5, "Zn": 15.8}}, "ground_state": {"method": "r²SCAN", "program": "our DFT code", "energy_above_hull_meV_per_atom": 21, "magnetic_order": "none"}, "notes_on_the_results": {"notes": ["The remaining notes are on the crystal's structure and ground state.", "Another structure of this formula, a measured one (COD 1509668) in space group Fm-3m, lies 17 meV per atom below the crystal."]}, "run_times": {"this_property": ["Our DFT code, r²SCAN single point with Bader charges (4 atoms, 3,146 k-points): 33 s on 4 vCPUs (Intel Xeon)."]}}